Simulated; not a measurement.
{"formula": "MgSiO3", "space_group": "Pnma", "property": "relaxed structure and formation energy", "method": {"name": "r²SCAN", "program": "dft", "known_error": "On oxides and halides in our tests, it missed measured formation enthalpies by 0.07 eV per atom and volumes by 1% on average. Its competing phases and elements may have used any of our builds. Put on one zero, their energies agreed within 0.13 meV per atom in nine of ten, but about one magnetic run in fifty ended in another state."}, "notes": ["A learned potential took the relaxation's first steps, and DFT finished it. No distortion of lower symmetry was looked for, except any that an order of spins or orbitals brings, so the crystal may be unstable against one.", "The hull is built from a list of measured and predicted phases of these elements, in the same method. Most of those were relaxed by a learned potential and then loosely by DFT, which in a few left the potential's cell as it was.", "A label such as O1 counts that element's sites, in the structure's order.", "The measured crystal that matches it was made under high pressure, and may be only metastable at normal pressure.", "The formation energy is relative to hcp Mg, diamond Si and O₂ molecules.", "A real form can lie above another if it is made at high pressure or temperature. DFT can also misrank two forms, as r²SCAN puts rutile above anatase, and hcp Co above bcc.", "The gap in r²SCAN is typically 20 to 30% too narrow, by our tests."], "caution": "Some of these results are doubtful; see the notes after them.", "values": {"formation_energy_eV_per_atom": -2.868, "energy_above_hull_meV_per_atom": 201, "cohesive_energy_eV_per_atom": 5.85, "band_gap_eV": 6.88, "gap_is_direct": false, "least_direct_gap_eV": 6.97, "density_g_per_cm3": 4.1, "volume_Å3_per_atom": 8.12, "magnetic_order": "none", "dimensions_of_bonding": 3, "is_polar": false, "nearest_neighbours_Å": {"Si–O": 1.78, "Mg–O": 2.02}, "neighbours": {"Mg": "8 O at 2.02 to 2.43 Å [1 more O at 2.84 Å]", "Si": "6 O (2 at 1.78 and 4 at 1.80 Å) [SiO₆ octahedron]", "O1": "2 Si at 1.80 Å (146° apart) and 2 Mg at 2.02 and 2.09 Å", "O2": "2 Si at 1.78 and 1.80 Å (147° apart) and 3 Mg (1 at 2.06, 1 at 2.27 and 1 at 2.43 Å)"}, "shortest_distances_of_other_pairs_Å": {"Mg–Si": 2.78, "Mg–Mg": 3.33, "Si–Si": 3.43}, "lowest_mixture_of_other_formulas": [{"formula": "Mg2SiO4", "space_group": "Pnma", "share_of_atoms": 0.7, "formation_energy_eV_per_atom": -3.079, "structure_is_from": "the Materials Project"}, {"formula": "SiO2", "space_group": "P3_221", "share_of_atoms": 0.3, "formation_energy_eV_per_atom": -3.021, "structure_is_from": "the Materials Project"}], "energy_above_that_mixture_meV_per_atom": 194}, "measured": ["Measured at an unlisted temperature: a = 4.930 Å, b = 6.899 Å and c = 4.778 Å (Sugahara et al., American Mineralogist, 2006; COD 9004005). That crystal was made under high pressure. The relaxed volume is the same. In the measured cell, the relaxed fractional coordinates put every atom within 0.01 Å of its measured place.", "The measured bulk modulus is 253 GPa, at room temperature, by Brillouin scattering, on a single crystal (quoted by Fukui et al., Scientific Reports, 2016).", "The measured slope of the bulk modulus with pressure is 3.69, at room temperature, from the equation of state (quoted by Oganov and Ono, arXiv:0911.3184, 2009).", "The measured isotropic shear modulus is 172.9 GPa, extrapolated from high pressure, by Brillouin scattering, on a polycrystal (Murakami et al., Earth and Planetary Science Letters, 2007).", "The measured isotropic Poisson's ratio is 0.224, at 300 K, from sound speeds by Brillouin scattering, on a single crystal (assessed by Anderson, American Mineralogist, 1998).", "The measured hardness is 18 GPa, a Vickers hardness, at room temperature, by microhardness tests, on single crystals (Karato et al., Geophysical Research Letters, 1990).", "The measured longitudinal speed of sound is 11.03 km/s, at room temperature, by Brillouin scattering, on a single crystal (quoted by Aizawa et al., Geophysical Research Letters, 2004).", "The measured transverse speed of sound is 6.49 km/s, extrapolated from high pressure, by Brillouin scattering, on a polycrystal (Murakami et al., Earth and Planetary Science Letters, 2007).", "The measured Debye temperature is 1080 K, from sound speeds by Brillouin scattering, on a single crystal (assessed by Anderson, American Mineralogist, 1998).", "The measured heat capacity is 16.12 J/(K·mol of atoms), at 300 K (quoted by Anderson, American Mineralogist, 1998).", "The measured standard entropy is 11.58 J/(K·mol of atoms), at 298.15 K, by thermal relaxation calorimetry (Akaogi et al., Physics and Chemistry of Minerals, 2008).", "The measured linear thermal expansion is (7.3 ± 2.7) × 10⁻⁶/K, from 298 to 381 K, by x-ray diffraction, on a single crystal (quoted by Parise et al., Geophysical Research Letters, 1990).", "The measured elastic constants include C₁₁ = 528 GPa, C₁₂ = 146 GPa, C₁₃ = 125 GPa, C₃₃ = 481 GPa, C₄₄ = 182 GPa and C₆₆ = 200 GPa, at room temperature, by Brillouin light scattering, on a single crystal (quoted by Wehinger et al., arXiv:1509.06164, 2015). In this crystal's measurements the axes have been renamed where needed, so that they should be the calculated cell's. The papers may name them otherwise.", "Measured on MgSiO3 (enstatite, Pbca): band gap 8.8 eV (300 K, normal-incidence specular reflectance).", "Measured: density 4.096 g/cm³ (perovskite).", "Measured: density 4.11 g/cm³ (orthorhombic perovskite, synthesized at high pressure).", "Measured: density 4.1 g/cm³ (bridgmanite, GdFeO3-type perovskite).", "Measured: formation enthalpy -1450 kJ/mol, or -3.0056 eV/atom (perovskite, 298 K).", "Measured: formation enthalpy -1445.1 kJ/mol (perovskite (orthorhombic), 298 K).", "Measured: formation enthalpy -1445.1 kJ/mol (perovskite, 298.15 K).", "Measured: volume 8.12 Å³/atom (diffraction).", "Measured: volume 8.13 Å³/atom (diffraction)."], "structure": {"cell": {"a": 4.933, "b": 6.899, "c": 4.774}, "sites": [["Mg", "4c", 0.0576, 0.25, 0.4849], ["Si", "4a", 0, 0, 0], ["O", "4c", 0.466, 0.25, 0.6034], ["O", "8d", 0.2015, 0.5534, 0.6965]], "relaxed_in": "r²SCAN", "before_relaxation": {"source": "a measured one from the Crystallography Open Database", "space_group": "Pnma", "cell": {"a": 4.93, "b": 6.899, "c": 4.778}, "sites": [["Mg", "4c", 0.056, 0.25, 0.4859], ["Si", "4a", 0, 0, 0], ["O", "4c", 0.4665, 0.25, 0.6018], ["O", "8d", 0.2013, 0.5526, 0.6962]]}}, "notes_on_the_results": {"notes": ["Through its 8 O, Mg shares faces with 2 Si, edges with 4 Mg and 4 Si, and corners with 6 Mg and 2 Si. Through its 6 O, Si shares faces with 2 Mg, edges with 4 Mg, and corners with 2 Mg and 6 Si (Si–O–Si 146 to 147°).", "The crystal lies 201 meV per atom above another structure of this formula, a measured one (COD 1548551) in space group P2_1/c. That structure has a formation energy of −3.069 eV per atom and 10.4 Å³ per atom, and is listed with 40 atoms in its primitive cell. On its own mesh of k-points, that structure's gap is 5.7 eV in r²SCAN.", "No moments survive from a start with parallel spins.", "The band gap is indirect, from a point near k = (0, 0.33, 0) to Γ. The least direct gap lies at Γ. Here k is in the reciprocal axes of the conventional cell."]}, "run_times": {"relaxation_and_ground_state": ["r²SCAN single point, 2 runs (20 atoms): 13 s (240 k-points) and 18 s (72 k-points, spin-polarised) on 4 vCPUs.", "r²SCAN relaxation (20 atoms, 72 k-points, 5 steps): 13 s on 4 vCPUs (Intel Xeon Platinum 8259CL).", "r²SCAN single point with band energies (20 atoms, 72 k-points, bands at 93 k-points): 13 s on 16 vCPUs (Intel Xeon).", "r²SCAN single point with band energies (20 atoms, 72 k-points, bands at 11 k-points): 8 s on 4 vCPUs (Intel Xeon).", "Together these used 6.9 vCPU-minutes."]}}